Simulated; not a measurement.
{"formula": "Mg6NbGa12", "space_group": "R-3", "property": "electric field gradients and quadrupole couplings", "method": {"name": "r²SCAN", "program": "dft", "known_error": "In our tests on 74 crystals, 83 quadrupole couplings of various elements lay typically 10% from the measured ones, and within 25% four times in five, though small ones can be far off."}, "notes": ["The gradients are for atoms at rest. Vzz is the tensor's principal value of largest size. A coupling is the size of eQVzz/h, for the isotope's tabulated quadrupole moment Q (Stone, IAEA, INDC(NDS)-0833, 2021). A site's number counts its element's sites in the structure's order."], "caution": "Some of these results are doubtful; see the notes after them.", "structure": {"cell": {"a": 12.872, "c": 7.07}, "sites": [["Mg", "18f", 0.0304, 0.2701, 0.3495], ["Nb", "3a", 0, 0, 0], ["Ga", "18f", 0.0112, 0.1369, 0.6798], ["Ga", "18f", 0.0732, 0.5601, 0.6648]], "relaxed_in": "r²SCAN", "starting_structure": "a calculated one from the Alexandria database"}, "values": {"sites": {"Mg": {"Vzz_1e21_V_per_m2": 0.34, "asymmetry": 0.84, "isotope": "25Mg", "quadrupole_coupling_size_MHz": 1.63, "highest_NQR_line_MHz": 0.443}, "Nb": {"Vzz_1e21_V_per_m2": -2.02, "asymmetry": 0.0, "isotope": "93Nb", "quadrupole_coupling_size_MHz": 15.6, "highest_NQR_line_MHz": 2.6}, "Ga1": {"Vzz_1e21_V_per_m2": -7.41, "asymmetry": 0.64, "Vzz_axis": "at 74° to its shortest bond (to Ga)", "isotope": "69Ga", "quadrupole_coupling_size_MHz": 30.6, "highest_NQR_line_MHz": 16.3}, "Ga2": {"Vzz_1e21_V_per_m2": -3.44, "asymmetry": 0.66, "Vzz_axis": "at 74° to its shortest bond (to Ga)", "isotope": "69Ga", "quadrupole_coupling_size_MHz": 14.2, "highest_NQR_line_MHz": 7.6}}}, "ground_state": {"method": "r²SCAN", "program": "dft", "energy_above_hull_meV_per_atom": 138, "magnetic_order": "none"}, "notes_on_the_results": {"notes": ["By Löwdin's projections, Ga1's p orbital along the axis of Vzz holds 0.91 electrons, and the two across it 0.70 each on average; Ga2's p orbital along the axis of Vzz holds 0.84 electrons, and the two across it 0.80 each on average. These counts move charge from anions to cations, so they compare only between sites with like neighbours, and to about 0.03 electron. In our tests such counts followed large changes of a gradient, but not always those of about 10%.", "At Mg and Nb, a coarser mesh of k-points may change the gradient by up to a quarter, or by 0.04 × 10²¹ V/m² where it is small.", "Where the asymmetry is near 1, Vzz's sign and axis say little."]}, "run_times": {"this_property": ["r²SCAN single point with electric field gradients, 2 runs (19 atoms): 24 s (640 k-points) and 25 s (256 k-points) on 16 vCPUs (Intel Xeon).", "r²SCAN single point (19 atoms, 7×7×7 k-mesh): 40 s on 16 vCPUs (Intel Xeon).", "Together these used 24 vCPU-minutes."]}}